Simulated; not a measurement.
{"property": "capture of carriers at a defect's level", "host": "α-Al₂O₃", "formula": "Al2O3", "space_group": "R-3c", "defect": "Re on a site of Al", "symbol": "Re_Al", "level": "(-3/-4)", "series": ["Capture at the levels of Re_Al in α-Al₂O₃", "Capture at the (-3/-4) level of Re_Al in α-Al₂O₃, alone and with a neighbouring defect", "Capture at the (-3/-4) level of defects on a site of Al in α-Al₂O₃", "Capture at the (-3/-4) level of Re on a cation's site, in several hosts"], "method": "Every value is calculated by DFT, and not measured, in our plane-wave PAW DFT code. Each is under its method's name: the screened hybrid HSE06; DD-r²SCAN, which is r²SCAN with a share of 1/ε∞ = 0.322 of unscreened exact exchange; the middle-range hybrid HISS; or plain r²SCAN, whose gap is too narrow. The cell has 190 sites, on r²SCAN's lattice, with one mean-value k-point and smooth cutoffs centred on 510 eV (HSE06 and HISS) and 540 eV (DD-r²SCAN and r²SCAN). Each charge's start came from a search of many sites, shapes and spins in r²SCAN and HSE06. HSE06 relaxed those starts. To find two states that a downhill path joins, one charge's structure is then given the other charge and relaxed. Each method relaxed both states at those spins, and followed each along the line through the minima, with closed shells kept unpolarised. Lower electronic states were searched for at both minima's structures, and not at the other points. The points take a looser SCF tolerance than the default, which moved a test's energy by under 0.2 meV. Where the carrier leaves its orbital on the defect, the difference of the two curves is extended as a straight line. Levels have Kumagai and Oba's correction (Phys. Rev. B 89, 195205), and count from that method's own band edges. The ions beyond the cell are added, as a second vibration that a point charge displaces, to the relaxation energies, Huang–Rhys factors, light, barriers and cross-sections. Cross-sections follow Alkauskas, Yan and Van de Walle (Phys. Rev. B 90, 075202), on each method's anharmonic curves. All take HSE06's electron–phonon coupling with the bands within 26 meV of the edge, uncorrected for the cell's charge, and a point charge's Sommerfeld factor at HSE06's harmonic mean mass. That analysis is by our own code. There is no spin–orbit coupling, dispersion term, vibrational entropy or narrowing of the gap by vibrations.", "lab_check": {"result": "This kind missed most of the marks that were set before it was compared with measurements. Only its levels passed. The figures are HSE06's, mostly for Si, Ge and GaN, and no gate oxide or silicon nitride was checked.", "levels": "Passed in HSE06 and DD-r²SCAN, and missed in the other two. 55 of 57 were found, and missed by 0.13 eV on average (10% of the gap), and by up to 0.67. DD-r²SCAN's missed by 0.13, HISS's by 0.18 and r²SCAN's by 0.28. Differences within a host missed by 0.14 eV, which is 90% of their mean size, though those over 0.2 eV had the right sign in 93% of pairs. The only three in oxides (Ga₂O₃ and ZnO) were all about 0.4 eV too shallow (34 to 71% of their depth). HSE06's gaps of GaN and AlN are 8% too narrow, and the other hybrids' 5 to 16% too wide. Oxides' gaps may be further off.", "relaxation_energies": "Missed. 20 were too large by 0.17 eV on average (53% of the measured mean), as an offset and not a factor, and the other hybrids' were larger still. In GaN about 0.07 eV of that comes from how the measured ones are defined. Changes within a host were good to 28%, and those over 0.1 eV had the right sign in 96% of pairs. Ten phonon energies were 37% too low, largely as they leave out the ions beyond the cell.", "light": "Missed. All 16 energies were too low, by 0.45 eV on average (17%; DD-r²SCAN's missed by 12% and HISS's by 11%) and by up to 1.3 in ZnO, though changes over 0.2 eV within a host all had the right sign. Ten widths in GaN were within 11% on average, but their order was unreliable.", "cross_sections": "Missed badly. 30 of 44 got a value. The 16 that release under three times their relaxation energy were off by a median factor of 10, and by up to 10⁵. The other 14 were off by a median factor of about 6,000, and by up to 10¹⁰ or more, nearly all too low, as were all 7 at attractive centres.", "barriers": "Missed. The cross-sections' own had a value for only 11, which missed by 0.02 eV on average, or as much as their size. Of the 16 classical barriers on the curves, 8 were under 0.1 eV, and the rest were 0.12 to 2.3 eV. So a high barrier or a small cross-section here doesn't show that the real capture is slow."}, "known_error": "A random sample, of 69 levels of 25 defects, was repeated in HSE06 in a cell about twice as large, at one k-point. In gaps over 2 eV the levels moved by 0.3% of the gap on average, the relaxation energies by 1.5% of their mean and the barriers by 5% of theirs. In narrower gaps those were 1.3%, 7% and 27%, the last mostly in a few cases. Cross-sections typically moved under twofold, but at worst by over 10⁵ (in Ge). By the later, fuller set of those repeats, about one in nine distances between the minima, and one in seven Huang–Rhys factors, moved by 10% or more. Searching 26 crossings in all coordinates changed their barriers by about 20% of their mean, and lowered 5 by over 0.1 eV. In a small cell, VASP's HSE06 repeated 172 sums of the two relaxation energies to 0.3% of their mean in the wider gaps, and to 0.5% in the narrower. In one more it ended in another electronic state, and was 55% higher. A barrier that rests on an extended curve is rough. Searching 47 defects again, with three times the random moves, found a state that was over 0.1 eV lower at 5 of their 154 stable charges (3%), all in oxides.", "definitions": "Q is the mass-weighted distance along the straight line from the higher charge's minimum (x = 0) to the lower's (x = 1). A charge's relaxation energy is its energy at the other's structure above its own minimum. Its phonon energy is from the cell's curvature along Q about that minimum, and its Huang–Rhys factor counts the phonons in its relaxation. A barrier on the curves is the least classical energy at which the two states meet, with the carrier at its band's edge. Tunnelling or a crossing off the line can make a real activation energy far lower, and a repulsive centre's field adds to it. Marcus's is (released − λ)²/4λ, for the mean relaxation energy λ, where the two are within twofold. A capture is inverted if it releases more than the final charge's relaxation energy. Light's energies are vertical ones, between the level and that band's edge. They're given where they lie in the gap and both charges keep the carrier on the defect, and don't show that it glows. A width is at half height, for a Gaussian. It takes one vibration along the line for all those in the cell, and so is narrower than they would give wherever soft and stiff ones both take part. A cross-section is for direct capture by many phonons alone, into one final structure, and is the coefficient over √(3kT/m), with the density-of-states mass. It leaves out capture through excited or hydrogen-like states, other vibrations, Auger capture and light, so a real one can be far larger. The carrier is taken to be in its band, though many oxides trap holes by themselves. A host's atom between the sites, with an empty site beside it, has sometimes just swung aside by about 1 Å, with its bonds whole. A small v is a vacancy.", "notes_with_values_in_HSE06_unless_they_name_another_method": ["Some of these results are doubtful; see the notes after them."], "band_gap_eV": {"HSE06": 8.11, "DD-r²SCAN": 10.15, "HISS": 9.45, "r²SCAN": 7.15}, "level_above_valence_band_eV": {"HSE06": 6.87, "DD-r²SCAN": 8.25, "HISS": 7.66, "r²SCAN": 6.12}, "distance_between_the_minima_u½Å": {"HSE06": 5.14, "DD-r²SCAN": 5.44, "HISS": 5.34, "r²SCAN": 5.11}, "longest_move_of_an_atom_Å": {"HSE06": 0.57, "DD-r²SCAN": 0.6, "HISS": 0.59, "r²SCAN": 0.57}, "part_of_each_relaxation_energy_from_ions_beyond_the_cell_eV": 0.39, "states": [{"charge": -3, "net_spin_μB": 1, "structure_in_HSE06": "One O lies between the sites, with 4 Al at 1.83 to 2.05 Å and 2 O at 2.24 to 2.25 Å. One Re lies 0.31 Å from a 6-fold site of Al, with 5 O at 2.06 to 2.29 Å and 3 Al at 2.50 to 2.59 Å. A 4-fold site of O is empty, 1.33 Å from the O and 1.68 Å from the Re. Those two atoms are 2.91 Å apart. Of the host's other atoms, these have drawn together: Al–Al from 3.22 to 2.63 Å. Of the host's other atoms, these have drawn apart: Al–O from 1.97 to 2.87 Å and Al–O from 1.97 to 2.71 Å.", "relaxation_energy_eV": {"HSE06": 1.32, "DD-r²SCAN": 1.44, "HISS": 1.4, "r²SCAN": 1.32}, "phonon_energy_meV": {"HSE06": 29, "DD-r²SCAN": 30, "HISS": 30, "r²SCAN": 29}, "Huang_Rhys_factor": {"HSE06": 35.0, "DD-r²SCAN": 38.0, "HISS": 37.0, "r²SCAN": 35.0}}, {"charge": -4, "net_spin_μB": 0, "structure_in_HSE06": "One O lies between the sites, with 4 Al at 1.83 to 1.98 Å and 2 O at 2.19 to 2.29 Å. One O lies between the sites, with 4 Al at 1.83 to 1.96 Å and 3 O at 2.19 to 2.30 Å. One Re lies 0.43 Å from a 6-fold site of Al, with 5 O at 2.12 to 2.34 Å and 4 Al at 2.41 to 2.66 Å. A 4-fold site of O is empty, 1.22 Å from the O, 1.02 Å from the O and 4.25 Å from the Re. A 4-fold site of O is empty, 1.69 Å from the O, 3.74 Å from the O and 1.55 Å from the Re. The two empty sites are 2.73 Å apart. Of the host's other atoms, these have drawn together: Al–Al from 3.22 to 2.55 Å. Of the host's other atoms, these have drawn apart: Al–O from 1.97 to 2.67 Å.", "relaxation_energy_eV": {"HSE06": 1.25, "DD-r²SCAN": 1.28, "HISS": 1.29, "r²SCAN": 1.25}, "phonon_energy_meV": {"HSE06": 37, "DD-r²SCAN": 38, "HISS": 38, "r²SCAN": 36}, "Huang_Rhys_factor": {"HSE06": 27.0, "DD-r²SCAN": 27.0, "HISS": 27.0, "r²SCAN": 27.0}}], "electron_capture": {"reaction": "Re_Al(-3) + e⁻ → Re_Al(-4)", "centre": "repulsive", "energy_released_eV": {"HSE06": 1.24, "DD-r²SCAN": 1.9, "HISS": 1.78, "r²SCAN": 1.03}, "barrier_on_the_curves_eV": {"HSE06": 0.0, "r²SCAN": 0.02}, "Marcus's_barrier_eV": {"HSE06": 0.0, "DD-r²SCAN": 0.05, "HISS": 0.04, "r²SCAN": 0.01}, "emitted_light_eV": {"DD-r²SCAN": 0.62, "HISS": 0.49}, "absorbed_light_that_frees_the_carrier_eV": {"HSE06": 2.56, "DD-r²SCAN": 3.34, "HISS": 3.18, "r²SCAN": 2.35}, "doubts_on_the_cross_section": "A point charge overstates the repulsion of so heavy or weakly screened a carrier.", "direct_multiphonon_cross_section_at_300_K_cm²": {"HSE06": 8.9e-20, "DD-r²SCAN": 5e-21, "HISS": 1.2e-20, "r²SCAN": 6.5e-20}, "its_range_among_the_hybrids_in_decades": 1.3, "in_HSE06": {"coupling_eV_per_u½Å": 0.018, "coupling_taken_at": "Re_Al(-4)", "Sommerfeld_factor_at_300_K": 7.3e-06, "coefficient_at_300_K_cm³_per_s": 1.7e-12, "cross_section_cm²": {"150 K": 2.6e-21, "450 K": 4.3e-19}, "its_activation_energy_near_300_K_eV": 0.11}}, "hole_capture": {"reaction": "Re_Al(-4) + h⁺ → Re_Al(-3)", "centre": "attractive", "energy_released_eV": {"HSE06": 6.87, "DD-r²SCAN": 8.25, "HISS": 7.66, "r²SCAN": 6.12}, "barrier_on_the_curves_eV": {"HSE06": "over 2.5", "DD-r²SCAN": "over 2.5", "HISS": "over 2.5", "r²SCAN": "over 2.5"}, "Marcus's_barrier_eV": {"HSE06": "over 2.5", "DD-r²SCAN": "over 2.5", "HISS": "over 2.5", "r²SCAN": "over 2.5"}, "emitted_light_eV": {"HSE06": 5.56, "DD-r²SCAN": 6.81, "HISS": 6.26, "r²SCAN": 4.8}, "its_width_at_0_K_eV": {"HSE06": 0.53, "DD-r²SCAN": 0.53, "HISS": 0.53, "r²SCAN": 0.53}, "absorbed_light_that_frees_the_carrier_eV": {"DD-r²SCAN": 9.53, "HISS": 8.95}, "doubts_on_the_cross_section": "In HSE06 the capture releases over three times its relaxation energy, where one vibration gives far too little, and other routes usually take over. An attractive centre often captures much faster through its hydrogen-like states.", "direct_multiphonon_cross_section_at_300_K_cm²": {"HSE06": "under 1e-24", "DD-r²SCAN": "under 1e-24", "HISS": "under 1e-24", "r²SCAN": "under 1e-24"}, "in_HSE06": {"coupling_eV_per_u½Å": 0.0068, "coupling_taken_at": "Re_Al(-3)", "Sommerfeld_factor_at_300_K": 61.0}}, "agreement_between_methods": {"the_level_lies": {"in the gap's upper half": "HSE06, DD-r²SCAN, HISS and r²SCAN"}, "the_lower_barrier_on_the_curves_is": {"the electron's": "HSE06, DD-r²SCAN, HISS and r²SCAN"}, "the_electron's_capture_is": {"not inverted": "HSE06 and r²SCAN", "inverted": "DD-r²SCAN and HISS"}, "the_hole's_capture_is": {"inverted": "HSE06, DD-r²SCAN, HISS and r²SCAN"}, "range_of_λ_among_the_hybrids_as_percent_of_its_mean": 5}, "atoms_in_HSE06": {"orbital_that_takes_the_carrier": "By Löwdin's projections at x = 0.4 and one k-point, which can make like atoms differ, it has 84% on Re1 (mostly d), and 0% on the half of the atoms that is furthest from the defect.", "bonds_and_near_distances_that_change_most_Å_from_-3_to_-4": ["O7–Al6 2.818 → 1.958", "O1–Al5 2.756 → 1.978", "O1–Al4 2.047 → 2.708", "Al6–O9 2.023 → 2.424", "Al6–O10 2.017 → 2.407", "Al4–O3 2.334 → 2.099"], "columns": "atom | place at x = 0, in Å from the defect's middle | move to x = 1, in Å | moments at x = 0 and 1, in μB | Bader charges likewise", "nearest_atoms": ["O1 | -0.82 -0.39 -1.07 | -0.54 0.15 -0.13 | 0.00 0.00 | -1.76 -1.76", "Re1 | 1.04 0.23 1.08 | -0.06 -0.03 -0.11 | 0.81 0.00 | -0.07 -0.73", "Al1 | -0.81 1.31 -0.37 | 0.00 0.00 0.00 | -0.01 0.00 | 2.42 2.42", "Al2 | -1.01 -1.13 0.60 | -0.02 0.05 -0.09 | 0.01 0.00 | 2.52 2.47", "Al3 | -1.12 -1.07 -2.75 | -0.02 -0.01 -0.08 | 0.00 0.00 | 2.59 2.59", "Al4 | 1.14 0.06 -1.40 | 0.16 0.11 -0.01 | 0.00 0.00 | 2.53 2.50", "O2 | 0.47 1.83 2.24 | -0.04 -0.03 0.03 | 0.04 0.00 | -1.64 -1.66", "O3 | 2.12 1.63 0.01 | 0.03 -0.04 -0.14 | 0.03 0.00 | -1.60 -1.64", "O4 | 0.27 -1.33 2.22 | -0.03 0.01 0.03 | 0.03 0.00 | -1.62 -1.62", "O5 | 2.04 -1.22 -0.10 | 0.09 0.00 -0.03 | 0.03 0.00 | -1.63 -1.64", "O6 | 0.68 -1.46 -2.33 | -0.07 0.09 0.09 | 0.00 0.00 | -1.73 -1.74", "O7 | -2.27 0.32 -2.63 | -0.15 -0.04 -0.40 | 0.00 0.00 | -1.71 -1.72", "O8 | 3.04 0.02 2.18 | -0.04 0.02 -0.02 | 0.01 0.00 | -1.67 -1.67", "Al5 | -3.50 0.20 -1.38 | 0.22 -0.01 -0.04 | 0.00 0.00 | 2.58 2.59", "Al6 | -3.49 0.17 -5.17 | 0.19 0.02 0.38 | 0.00 0.00 | 2.58 2.58", "O9 | -4.27 -1.09 -6.54 | -0.01 -0.04 -0.02 | 0.00 0.00 | -1.73 -1.72", "O10 | -4.27 1.43 -6.54 | -0.01 0.05 -0.02 | 0.00 0.00 | -1.73 -1.72"]}, "curves_in_HSE06": {"columns": "x | Q in u½Å | the cell's energy in eV above its own minimum, of Re_Al(-3) | of Re_Al(-4). Brackets mark a point that the curve leaves out, as one charge's electrons are changing their state there or before it, and a dash one that wasn't obtained.", "points": ["-0.72 | -3.70 | 2.655 | 4.452", "-0.57 | -2.92 | 1.445 | 3.077", "-0.40 | -2.08 | 0.633 | 2.068", "-0.27 | -1.39 | 0.253 | 1.512", "0.00 | 0.00 | 0.000 | 0.859", "0.20 | 1.03 | 0.086 | 0.616", "0.40 | 2.06 | 0.271 | 0.449", "0.60 | 3.08 | 0.471 | 0.283", "0.80 | 4.11 | 0.662 | 0.104", "1.00 | 5.14 | 0.924 | 0.000", "1.26 | 6.47 | 1.821 | 0.429", "1.30 | 6.67 | 2.070 | 0.610", "1.41 | 7.25 | 3.115 | 1.454", "1.51 | 7.74 | 4.514 | 2.683"]}, "host_crystal": {"primitive_cell_Å": ["-4.7596 0.0000 0.0000", "2.3798 -4.1219 0.0000", "-2.3798 1.3740 4.3321"], "supercell_matrix": [[-2, -3, -1], [0, 2, -1], [3, 0, -1]], "nearest_image_Å": 12.7, "means_over_directions_in_r²SCAN": {"optical_permittivity": 3.1, "static_permittivity": 10.1, "mean_longitudinal_optical_phonon_meV": 108}, "masses_of_one_band_and_valley_in_HSE06": {"electron": {"density_of_states": 0.38, "harmonic_mean": 0.38}, "hole": {"density_of_states": 2.1, "harmonic_mean": 0.9}}}, "notes_on_the_results": {"notes_with_values_in_HSE06_unless_they_name_another_method": ["Re_Al(-3) is never the lowest charge (a negative U), by at least 0.76 eV: -2 and -4 are equal at 7.63 eV from the valence band's edge.", "When the lowest Re_Al(-4) was given a hole, it relaxed to a state 0.10 eV above the lowest Re_Al(-3).", "In HSE06, DD-r²SCAN, HISS and r²SCAN the charge correction of Re_Al(-4) is large or fits poorly, so the level is less sure."]}, "run_times": ["HSE06 relaxation and search for lower electronic states in our DFT code, 4 runs (190 atoms): 22 to 25 s each on one H100.", "HSE06 in our DFT code: both charges' relaxations, the points of both curves, and the searches for lower electronic states (190 atoms): 158 s on one H100.", "HSE06 relaxation of the perfect supercell, and band edges in the primitive cell, in our DFT code (190 atoms): 22 s on one H200.", "HSE06 electron–phonon couplings with the band edges in our DFT code (190 atoms): 114 s on one H100.", "DD-r²SCAN in our DFT code: both charges' relaxations, the points of both curves, and the searches for lower electronic states (190 atoms): 223 s on one H100.", "DD-r²SCAN relaxation of the perfect supercell, and band edges in the primitive cell, in our DFT code (190 atoms): 14 s on one H200.", "HISS in our DFT code: both charges' relaxations, the points of both curves, and the searches for lower electronic states (190 atoms): 211 s on one H100.", "HISS relaxation of the perfect supercell, and band edges in the primitive cell, in our DFT code (190 atoms): 28 s on one H200.", "r²SCAN in our DFT code: both charges' relaxations, the points of both curves, and the searches for lower electronic states (190 atoms): 636 s on 32 vCPUs (AMD EPYC 9755).", "r²SCAN relaxation of the perfect supercell, and band edges in the primitive cell, in our DFT code (190 atoms): 12 s on 32 vCPUs (AMD EPYC)."]}